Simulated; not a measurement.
{"step": "Si(CH3)(N(C(CH3)(NCH3))(CH3))* → Me-amd* + SiCH3*", "abbreviations": {"Me-amd": "N,N'-dimethylacetamidinate, C4H9N2"}, "face": "Cu(111)", "about": "Part of a network of reactions for the thermal atomic layer deposition of Cu on itself. The slab was cut from the crystal at rev-vdW-DF2's lattice (a = 3.608 Å), and is 6.2 Å thick, with its lowest 50% of atoms held. In rev-vdW-DF2's tests of this slab with Cl, CO and an adatom, a finer k-mesh than the energies' moved an energy of adsorption by up to 0.02 eV (1.4%), a wider cell (where the site was the same) by 0.03 eV (2.2%), and more held layers by 0.04 eV (3.0%), where the percentages are of those energies' mean size.", "method": "Plane-wave PAW DFT in our DFT code. rev-vdW-DF2 made the structures and vibrations, from starts that learned potentials proposed, and r²SCAN+rVV10, optB88-vdW and RPBE are single points on those structures. optB88-vdW is close kin to rev-vdW-DF2, so their agreement shows little, and RPBE has no dispersion, so it binds large fragments too weakly. A star marks what is adsorbed. Each fragment is alone in its cell on a clean face, where a film that grows is crowded and rough. Energies are electronic, with no zero-point energy unless they say so. The slab is Cu64, with its lowest 32 atoms held, in a cell of 0.90 nm² by 25 Å, with a dipole correction. Its k-mesh is 2×2 shifted for structures and 4×4 shifted for energies, which are extrapolated from a Gaussian smearing of 0.2 eV. Each energy had a search for lower electronic states. rev-vdW-DF2's also tested for a magnet, and the other methods have spin only where it found one. Wavenumbers are with the slab held still, so by the reduced mass the stretch of a bond to one of its atoms is too low, by up to about half where that atom is much the lighter. Reactants and products are each at their lowest found, and apart, from runs that aren't among those timed here. Atoms count as bonded within 1.22 times the sum of their covalent radii plus 0.1 Å, and hollows of different stacking aren't told apart.", "search": "The learned potential PET-MAD began 18 scans and 40 guesses with the bonds half made, and refined the lowest, which it also tried at 24 other places. Another learned potential climbed from 32 copies of the lowest tops. DFT tried 2 of the lowest paths, and a lower one may exist. Moves between sites and conformers are taken to be faster than the step. One calculator jumped between all these structures, which is the likely cause of any warning on its trajectory's energy.", "known_errors": ["Against 15 barriers of small molecules on Ru, Rh, Ir and NiAl, derived from measurements (three are those of functionals that match molecular beams, one of them RPBE), the mean absolute error was 0.41 eV (46% of the mean size) in rev-vdW-DF2, 0.50 (55%) in r²SCAN+rVV10, 0.35 (39%) in optB88-vdW and 0.16 (18%) in RPBE. On average rev-vdW-DF2 put the 7 from the gas 0.56 eV (77%) too low, the 5 splittings on the surface 0.29 eV (31%) too low and the 3 recombinations 0.28 eV (22%) too high. In rev-vdW-DF2, 29 differences between them of over 0.2 eV (0.87 on average) were 58% off, and 86% had the right sign. So rev-vdW-DF2 missed our pass mark (0.2 eV and 25%, with differences under 50% off and 85% right in sign). RPBE met it. Trends between faces are barely tested. No measured case had a halogen, a precursor or a large ligand, or was on Mo or a silicide.", "A random 162 steps were searched again on PET-MAD alone, about three times as hard and from another seed. In rev-vdW-DF2 its top was over 0.1 eV lower (about 14% of a typical barrier) in 24, and that much higher in 11. Only 10 of the lower ones were converged saddles that lead to the products, and those were at most 0.5 eV lower.", "As a test of the program alone, VASP made r²SCAN+rVV10 single points on the same structures for 1099 steps of smaller fragments without spin. Its barriers differed from our DFT code's by a mean 0.004 eV (0.6% of their mean size), and by at most 0.03."], "outcome": "The top is a saddle that was converged on DFT's forces, with a negative curvature along its mode. DFT relaxations from its two sides gave the structures before and after it. Those could stop at 0.05 eV/Å, so either may be a shelf and no true minimum.", "top_above_the_reactants_eV": {"rev-vdW-DF2": 0.46, "r²SCAN+rVV10": 0.4, "optB88-vdW": 0.48, "RPBE": 0.53, "range": "0.13 eV, 28% of their mean size (0.08 eV without RPBE)"}, "reaction_energy_eV": {"rev-vdW-DF2": 0.28, "r²SCAN+rVV10": 0.17, "optB88-vdW": 0.32, "RPBE": 0.15, "range": "0.17 eV, 74% of their mean size (0.15 eV without RPBE)", "signs": "agree"}, "rates": {"about": "By transition-state theory, at kT/h over the highest in free energy of the top and the two sides, with no tunnelling, diffusion or count of equivalent paths. Where two fragments meet, a constant is per site, and is to be multiplied by both coverages. The adsorbate's atoms vibrate harmonically on a rigid slab, with imaginary modes and those under 50 cm⁻¹ raised to that, which understates the entropy of what is loosely bound.", "°C": [200, 300, 400], "forward": {"rev-vdW-DF2_zero_point_change_to_the_top_eV": -0.02, "rev-vdW-DF2_prefactor_over_the_top_at_300_°C_per_s": "1.8e+12", "log10_rate_constant_per_s": {"rev-vdW-DF2": [7.6, 8.4, 9.0], "r²SCAN+rVV10": [8.2, 8.9, 9.4], "optB88-vdW": [7.3, 8.2, 8.8], "RPBE": [6.7, 7.7, 8.4], "range": [1.5, 1.2, 1.0], "range_without_RPBE": [0.9, 0.7, 0.6]}}, "backward": {"rev-vdW-DF2_zero_point_change_to_the_top_eV": 0.01, "rev-vdW-DF2_prefactor_over_the_top_at_300_°C_per_s": "3.1e+11", "log10_rate_constant_per_s": {"rev-vdW-DF2": [9.5, 9.9, 10.1], "r²SCAN+rVV10": [9.0, 9.4, 9.7], "optB88-vdW": [9.7, 10.0, 10.2], "RPBE": [7.3, 8.0, 8.5], "range": [2.4, 2.0, 1.7], "range_without_RPBE": [0.7, 0.6, 0.5]}}}, "in_rev-vdW-DF2": {"apart": {"Si(CH3)(N(C(CH3)(NCH3))(CH3))*": "N to 1 Cu; Si to 3 Cu", "Me-amd*": "N to 1 Cu (×2)", "SiCH3*": "Si to 3 Cu"}, "along_the_path": {"before": {"eV_against_the_top_on_the_structures_mesh": -0.46, "parting_N11–Si16_Å": 1.84, "bonded": "N to 1 Cu; Si to 3 Cu"}, "top": {"eV_against_the_top_on_the_structures_mesh": 0.0, "parting_N11–Si16_Å": 2.78, "bonded": "N to 1 Cu (×2); Si to 4 Cu"}, "after": {"eV_against_the_top_on_the_structures_mesh": -0.04, "parting_N11–Si16_Å": 3.51, "bonded": "N to 1 Cu (×2); Si to 3 Cu"}}, "at_the_top": {"bonds_to_the_slab_Å": {"N5–Cu(s)": [1.99], "N11–Cu(s)": [2.01], "Si16–Cu(s)": [2.21, 2.23, 2.46, 2.73]}, "own_bonds_Å": {"C1–N5": 1.46, "N5–C6": 1.33, "C6–C7": 1.51, "C6–N11": 1.35, "N11–C12": 1.46, "Si16–C17": 1.89}, "bader_charge_e": -0.08, "bader_charges_e": {"C1": 0.33, "N5": -1.11, "C6": 1.01, "C7": 0.01, "N11": -1.11, "C12": 0.33, "Si16": 1.04, "C17": -0.71}, "work_function_eV": {"clean": 5.02, "with_it": 3.58}, "d_band_centre_of_the_bonded_atoms_when_clean_eV": -2.44, "largest_move_of_a_slab_atom_Å": 0.27, "wavenumbers_cm-1": "84i 48 59 69 88 97 117 152 159 187 197 216 218 233 242 253 287 352 422 522 555 600 683 714 724 801 954 1002 1023 1068 1082 1099 1126 1136 1199 1343 1361 1371 1389 1390 1404 1411 1426 1429 1434 1442 1460 1493 2876 2878 2933 2934 2936 2947 2955 2964 3012 3016 3027 3067", "structure_Å": "C1 0.00 0.00 2.90; H2 -0.82 -0.42 2.30; H3 -0.43 0.31 3.86; H4 0.72 -0.82 3.07; N5 0.59 1.12 2.16; C6 1.35 1.99 2.82; C7 1.78 1.72 4.25; H8 2.85 1.94 4.36; H9 1.62 0.68 4.54; H10 1.24 2.36 4.96; N11 1.76 3.12 2.22; C12 2.65 4.02 2.96; H13 2.30 4.21 3.99; H14 3.68 3.63 3.01; H15 2.69 4.98 2.43; Si16 -0.49 4.62 1.61; C17 -0.76 4.58 3.48; H18 0.06 5.05 4.03; H19 -1.69 5.13 3.69; H20 -0.89 3.54 3.82; Cu(s) 0.35 1.14 0.19; Cu(s) 1.56 3.44 0.25; Cu(s) -1.05 3.27 -0.07; Cu(s) -2.16 5.58 0.08; Cu(s) 0.44 5.77 -0.03"}}, "run_times": ["a search for a fragment's poses with the learned potential PET-MAD (84 atoms): 832 s on 16 vCPUs (AMD EPYC).", "a search for a step's saddles with the learned potential PET-MAD (84 atoms): 1,370 s on 16 vCPUs (Intel Xeon).", "rev-vdW-DF2 search for a saddle and its ends in our DFT code, with the learned potential PET-MAD choosing the steps (84 atoms): 540 s on 16 vCPUs (AMD EPYC).", "rev-vdW-DF2 relaxation of a slab in our DFT code (64 atoms): 33 s on 16 vCPUs (AMD EPYC).", "rev-vdW-DF2 single point on a slab in our DFT code, with a search for lower electronic states, 3 runs (64 to 84 atoms): 22 to 515 s each on 16 vCPUs (AMD EPYC).", "r²SCAN+rVV10 single point on a slab in our DFT code, with a search for lower electronic states, 2 runs (64 to 84 atoms): 210 to 575 s each on 16 vCPUs (AMD EPYC, Intel Xeon).", "optB88-vdW single point on a slab in our DFT code, with a search for lower electronic states, 2 runs (64 to 84 atoms): 73 to 96 s each on 16 vCPUs (Intel Xeon).", "RPBE single point on a slab in our DFT code, with a search for lower electronic states, 2 runs (64 to 84 atoms): 50 to 70 s each on 16 vCPUs (AMD EPYC).", "searches for saddles and their ends with a learned potential, and not DFT (84 atoms): 26 s on one shared H100.", "rev-vdW-DF2 force constants of an adsorbate by finite differences in our DFT code, 4 runs (84 atoms): 535 to 1,348 s each on 16 vCPUs (AMD EPYC, Intel Xeon)."]}